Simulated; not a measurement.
{"formula": "Bi3InTe4", "space_group": "I4/mmm", "property": "optical response and colour of a metal", "method": {"name": "r²SCAN+rVV10", "program": "dft", "known_error": "In our tests on 21 metals, its reflectance near 633 nm missed the measured one by 4 percentage points in the median, but by 19 to 28 in copper, TiN and AuAl₂, and in an earlier test by 38 in VN."}, "notes": ["The spectrum is that of independent particles, without local fields or spin–orbit coupling. The free electrons' damping isn't calculated, but taken as 0.1 eV. The transitions between bands are smeared by 0.1 eV, and their lifetimes, which would smooth peaks and dips, are left out.", "A reflectance is a flat surface's at normal incidence, and the colour is that of its mirror reflection in daylight. They and ε are means over polarisations. The film is free-standing and has that mean ε, and the sunlight is AM1.5G. The sphere is far smaller than the wavelength, and a value for a range is a mean over photon energy. The dip is the lowest clear local minimum from 390 to 750 nm, and its place is only rough.", "The lowest plasmon is taken as the first energy at which ε₁ rises through zero with an ε₂ under 2, or under 5 if that zero is sharp. The strongest peak of energy loss can lie far higher. Over 8 eV ε₁ often grazes zero, so the plasmon can be many eV wide, and another zero could have counted. Its energy hasn't been tested against measurement."], "structure": {"cell": {"a": 6.448, "c": 12.633}, "sites": [["Bi", "2a", 0, 0, 0], ["Bi", "4d", 0, 0.5, 0.25], ["In", "2b", 0, 0, 0.5], ["Te", "4c", 0, 0.5, 0], ["Te", "4e", 0, 0, 0.2476]], "relaxed_in": "r²SCAN+rVV10", "starting_structure": "a calculated one from the Alexandria database"}, "values": {"unscreened_plasma_energy_of_free_electrons_eV": 6.32, "least_unscreened_plasma_energy_over_polarisations_eV": 5.48, "polarisation_of_plasmon_and_onset": "across c", "lowest_plasmon_eV": 14.8, "interband_onset_eV": null, "reflectance_percent": {"450 nm": 74, "550 nm": 71, "633 nm": 68, "650 nm": 69}, "permittivity_at_633_nm": {"ε1": -13, "ε2": 19}, "dip_in_reflectance": {"wavelength_nm": 630, "reflectance_percent": 68}, "interband_ε2": {"0.5 eV": 62, "0.75 eV": 63, "1 eV": 64, "1.25 eV": 33, "1.5 eV": 19, "2 eV": 19, "3 eV": 8.2, "5 eV": 2.1}, "plasmonic_quality_−ε1/ε2_at_633_nm": 0.65, "colour_CIELAB": {"L*": 87, "a*": 0, "b*": -3, "C*": 3}, "sunlight_absorbed_by_an_opaque_piece_percent": 22, "daylight_through_a_10_nm_film_percent": 20, "width_of_hyperbolic_range_eV": 0.0, "absorption_of_a_small_sphere_in_water_um2_per_um3": {"400 to 700 nm": 12, "700 to 1350 nm": 2.1}, "mean_interband_ε2_from_800_to_2500_nm": 47}, "ground_state": {"method": "r²SCAN+rVV10", "program": "dft", "energy_above_hull_meV_per_atom": 108, "magnetic_order": "none"}, "notes_on_the_results": {"notes": ["The free electrons' plasma energy is 6.32 eV (6.7 across c and 5.5 along c). The plasmon is given for light polarised across c, where the crystal conducts best. That polarisation's ε₁ first rises through zero at 5.93 eV, but with an ε₂ of 2.1 that is too damped to count as a plasmon. With such a loss a zero counts only if its width is under a fifth of its energy, and this one's width is 1.42 eV. The lowest zero that is sharp, or has little loss, is the plasmon at 14.80 eV. By axis, the lowest plasmons are: none under 8 eV (a zero at 5.93 eV is too damped) across c and 5.72 eV along c.", "Up to 8 eV, the mean ε₂ of the transitions between bands has a local peak of 5.8 at 6.9 eV. For light polarised across c, the ε₂ of the transitions between bands is already over 1 at 0.3 eV, the lowest energy that is looked at, so no onset is given. A clear window, in which it stays under 1 just above the plasmon, is looked for only where the plasmon lies under 5 eV.", "Between 0.5 and 5 eV, a small sphere of it in water absorbs with its most prominent peak at 4.70 eV, where its cross-section for each volume is 229 μm² per μm³ and ε is −3.5 + 1.9i for the polarisation that absorbs most. The sphere's plasmon needs ε₁ near −3.5 and a small ε₂.", "From 6.73 eV to 6.96 eV, ε₁ is negative for one polarisation and positive for another, and that is the widest of several such stretches. But to count as hyperbolic it has to be larger in size than ε₂ in both, and no such range is 0.05 eV wide. Within that stretch it comes nearest at 6.82 eV, where ε is 0.92 + 5.7i across c and −0.88 + 5.9i along c.", "The remaining notes are on the crystal's structure and ground state.", "The crystal's relaxation began in space group Pmmn with 16 atoms in the primitive cell, and ended within 0.03 Å of the higher symmetry of space group I4/mmm.", "Another structure of this formula, one from the Materials Project in space group Pm, lies 79 meV per atom below the crystal."]}, "run_times": {"this_property": ["r²SCAN+rVV10 single point with independent-particle optics (8 atoms, 245 k-points, 135 bands, k·p interpolation between the k-points): 1.7 min on 4 vCPUs (Intel Xeon)."]}}